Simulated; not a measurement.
{"formula": "Fr2LiAl3F12", "space_group": "R-3m", "property": "electric field gradients and quadrupole couplings", "method": {"name": "r²SCAN", "program": "dft", "known_error": "In our tests on 74 crystals, 83 quadrupole couplings of various elements lay typically 10% from the measured ones, and within 25% four times in five, though small ones can be far off."}, "notes": ["The gradients are for atoms at rest. Vzz is the tensor's principal value of largest size. A coupling is the size of eQVzz/h, for the isotope's tabulated quadrupole moment Q (Stone, IAEA, INDC(NDS)-0833, 2021). A site's number counts its element's sites in the structure's order.", "We haven't compared a gradient at Fr with measurement, so the known error doesn't cover it.", "The values leave out spin–orbit coupling.", "The remaining notes are on the crystal's structure and ground state.", "Nearly all the compounds of Fr from which the hull is built are copies of like elements' compounds, so a missing competing phase is likelier than usual.", "The gap of a halide in r²SCAN is typically 25 to 35% too narrow, by our tests.", "With spin–orbit coupling a gap in r²SCAN is usually too narrow, so it needn't be nearer the real one than the gap without."], "values": {"sites": {"Fr": {"Vzz_1e21_V_per_m2": 2.39, "asymmetry": 0.0}, "Li": {"Vzz_1e21_V_per_m2": -0.033, "asymmetry": 0.0, "isotope": "7Li", "quadrupole_coupling_size_MHz": 0.032, "highest_NQR_line_MHz": 0.016}, "Al": {"Vzz_1e21_V_per_m2": -2.97, "asymmetry": 0.08, "Vzz_axis": "towards a neighbouring F", "isotope": "27Al", "quadrupole_coupling_size_MHz": 10.5, "highest_NQR_line_MHz": 3.15}, "F1": {"Vzz_1e21_V_per_m2": 9.85, "asymmetry": 0.32}, "F2": {"Vzz_1e21_V_per_m2": 6.93, "asymmetry": 0.03}}}, "structure": {"cell": {"a": 6.999, "c": 17.678}, "sites": [["Fr", "6c", 0, 0, 0.3733], ["Li", "3a", 0, 0, 0], ["Al", "9d", 0.5, 0, 0.5], ["F", "18h", 0.1249, 0.8751, 0.1821], ["F", "18h", 0.1375, 0.8625, 0.9306]], "relaxed_in": "r²SCAN", "starting_structure": "a guess, made by putting other elements into another crystal's structure, with its cell estimated from like compounds, by learned potentials and a fit to DFT's volumes"}, "ground_state": {"method": "r²SCAN", "program": "dft", "energy_above_hull_meV_per_atom": 0, "magnetic_order": "none"}, "notes_on_the_results": {"notes": ["Among the atoms of Al, Vzz lies along 3 different directions.", "By Löwdin's projections, Al's p orbital along the axis of Vzz holds 0.38 electrons, and the two across it 0.37 each on average. These counts move charge from anions to cations, so they compare only between sites with like neighbours, and to about 0.03 electron. In our tests an imbalance of under 0.2 electron followed the gradient poorly."]}, "run_times": {"this_property": ["r²SCAN single point with electric field gradients (18 atoms, 196 k-points): 24 s on 4 vCPUs (Intel Xeon).", "r²SCAN single point (18 atoms, 196 k-points): 44 s on 4 vCPUs (Intel Xeon).", "Together these used 4.5 vCPU-minutes."]}}